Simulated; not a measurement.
{"formula": "Y2O3", "space_group": "Pnma", "property": "phonon spectrum", "method": {"name": "harmonic phonons by finite displacements in r²SCAN", "program": "The DFT code for the forces and phonopy 4.13 for the interpolation, with our own scripts for the force constants and sums", "known_error": "In our tests of r²SCAN on insulators without moments, the highest optical frequency at Γ, without any longitudinal shift, was typically 1.3% from the measured one (91 crystals) and the entropy at 298 K 1.2% (62), with nine in ten within about 6 and 4%, but one soft polar mode was 30% too low."}, "notes": ["The force constants are from frozen waves at 12 distinct wavevectors, on a superlattice that is at least 11 Å across.", "The LO–TO splitting is from Born charges and ε∞ found by perturbation theory with r²SCAN.", "The optical frequencies at Γ are without the shift of the longitudinal modes.", "The sums over the modes are given whether or not the crystal survives to each temperature, and leave out anharmonicity and thermal expansion.", "An instability between the calculated wavevectors could be missed, as could a weak one to a uniform strain.", "The Debye temperature is that of a Debye spectrum with the same mean frequency, and can lie far from the usual one, which rests on the sound waves.", "The dispersion's lines are in the reciprocal axes of the conventional cell, and run from Γ up to the wave that doubles the primitive cell. A point with * is interpolated, which is least sure for the lowest branches, and can make a real mode imaginary. At ζ = 0 the longitudinal modes have their shift for that direction.", "Wavevectors q are in the reciprocal axes of the conventional cell.", "The remaining notes are on the crystal's structure and ground state.", "The gap in r²SCAN is typically 20 to 30% too narrow, by our tests."], "caution": "The crystal's structure or ground state is in some doubt; see the notes after the results.", "structure": {"cell": {"a": 5.975, "b": 3.315, "c": 12.926}, "sites": [["Y", "4c", 0.1822, 0.25, 0.198], ["Y", "4c", 0.2594, 0.25, 0.9492], ["O", "4c", 0.0255, 0.25, 0.3916], ["O", "4c", 0.1287, 0.25, 0.7806], ["O", "4c", 0.3614, 0.25, 0.5631]], "relaxed_in": "r²SCAN", "starting_structure": "a calculated one from the Materials Cloud three-dimensional crystals database, as copied in the data set Massive Atomic Diversity"}, "values": {"has_imaginary_modes": false, "highest_frequency_cm-1": 637, "optical_frequencies_at_gamma_cm-1": [72, 78, 78, 87, 96, 99, 109, 122, 127, 132, 152, 159, 164, 165, 166, 171, 207, 230, 237, 247, 259, 265, 279, 284, 290, 298, 305, 305, 307, 310, 315, 320, 327, 327, 329, 349, 357, 366, 368, 368, 413, 416, 422, 424, 428, 429, 437, 458, 464, 495, 548, 565, 568, 573, 588, 598, 598], "highest_longitudinal_frequency_at_gamma_cm-1": 637, "frequencies_at_zone_boundary_cm-1": {"q = (0, 0, 1/2)": [40, 40, 45, 45, 77, 77, 86, 86, 111, 111, 120, 120, 146, 146, 162, 162, 162, 162, 227, 227, 233, 233, 249, 249, 278, 278, 286, 286, 290, 290, 305, 305, 318, 318, 326, 326, 334, 334, 364, 364, 370, 370, 412, 412, 423, 423, 429, 429, 455, 455, 470, 470, 559, 559, 570, 570, 585, 585, 600, 600], "q = (1/2, 0, 1/2)": [74, 74, 84, 84, 95, 95, 99, 99, 134, 134, 138, 138, 140, 140, 160, 160, 164, 164, 172, 172, 196, 196, 214, 214, 261, 261, 279, 279, 286, 286, 303, 303, 315, 315, 323, 323, 336, 336, 355, 355, 407, 407, 416, 416, 427, 427, 432, 432, 454, 454, 478, 478, 537, 537, 540, 540, 608, 608, 619, 619], "q = (1/2, 0, 0)": [75, 75, 84, 84, 87, 87, 107, 107, 134, 134, 140, 140, 142, 142, 159, 159, 164, 164, 171, 171, 182, 182, 229, 229, 257, 257, 279, 279, 284, 284, 304, 304, 314, 314, 325, 325, 336, 336, 355, 355, 409, 409, 416, 416, 427, 427, 432, 432, 454, 454, 479, 479, 526, 526, 549, 549, 609, 609, 618, 618], "q = (0, 1/2, 0)": [99, 99, 104, 104, 113, 113, 150, 150, 152, 152, 172, 172, 196, 196, 223, 223, 223, 223, 226, 226, 244, 244, 268, 268, 281, 281, 285, 285, 298, 298, 313, 313, 332, 332, 337, 337, 361, 361, 364, 364, 387, 387, 415, 415, 426, 426, 439, 439, 481, 481, 506, 506, 507, 507, 517, 517, 544, 544, 561, 561], "q = (0, 1/2, 1/2)": [100, 100, 106, 106, 110, 110, 152, 152, 158, 158, 168, 168, 188, 188, 222, 222, 227, 227, 230, 230, 241, 241, 269, 269, 282, 282, 282, 282, 301, 301, 310, 310, 334, 334, 337, 337, 354, 354, 375, 375, 386, 386, 412, 412, 432, 432, 434, 434, 476, 476, 504, 504, 516, 516, 524, 524, 532, 532, 564, 564], "q = (1/2, 1/2, 0)": [102, 102, 102, 102, 135, 135, 135, 135, 164, 164, 164, 164, 187, 187, 187, 187, 236, 236, 236, 236, 253, 253, 253, 253, 281, 281, 281, 281, 323, 323, 323, 323, 336, 336, 336, 336, 369, 369, 369, 369, 392, 392, 392, 392, 416, 416, 416, 416, 492, 492, 492, 492, 517, 517, 517, 517, 553, 553, 553, 553], "q = (1/2, 1/2, 1/2)": [104, 104, 104, 104, 132, 132, 132, 132, 164, 164, 164, 164, 190, 190, 190, 190, 234, 234, 234, 234, 254, 254, 254, 254, 281, 281, 281, 281, 323, 323, 323, 323, 337, 337, 337, 337, 368, 368, 368, 368, 394, 394, 394, 394, 413, 413, 413, 413, 493, 493, 493, 493, 516, 516, 516, 516, 553, 553, 553, 553]}, "dispersion_cm-1": {"(ζ, 0, 0)": {"ζ = 0": [0, 0, 0, 72, 78, 78, 87, 96, 99, 120, 122, 127, 132, 152, 159, 165, 166, 167, 171, 210, 231, 237, 247, 259, 279, 284, 290, 298, 301, 305, 305, 307, 310, 320, 322, 327, 329, 349, 357, 366, 368, 368, 413, 415, 422, 424, 428, 429, 437, 458, 464, 495, 523, 548, 565, 568, 573, 598, 598, 637], "ζ = 1/4*": [46, 48, 77, 83, 86, 86, 92, 107, 107, 115, 125, 125, 134, 149, 153, 157, 158, 173, 185, 200, 201, 231, 232, 237, 271, 276, 278, 282, 287, 290, 303, 305, 313, 320, 323, 324, 335, 346, 355, 362, 389, 396, 411, 424, 425, 427, 428, 430, 431, 458, 479, 488, 533, 534, 538, 560, 600, 600, 611, 631], "ζ = 1/2": [75, 75, 84, 84, 87, 87, 107, 107, 134, 134, 140, 140, 142, 142, 159, 159, 164, 164, 171, 171, 182, 182, 229, 229, 257, 257, 279, 279, 284, 284, 304, 304, 314, 314, 325, 325, 336, 336, 355, 355, 409, 409, 416, 416, 427, 427, 432, 432, 454, 454, 479, 479, 526, 526, 549, 549, 609, 609, 618, 618]}, "(0, ζ, 0)": {"ζ = 0": [0, 0, 0, 72, 78, 78, 87, 96, 99, 109, 127, 130, 132, 152, 159, 165, 165, 166, 171, 207, 231, 237, 247, 259, 265, 279, 284, 290, 298, 305, 307, 310, 315, 320, 327, 327, 329, 349, 357, 366, 368, 368, 413, 416, 420, 422, 424, 429, 437, 458, 464, 495, 548, 565, 568, 573, 588, 598, 598, 617], "ζ = 1/4": [70, 76, 79, 100, 119, 122, 123, 138, 147, 153, 163, 165, 169, 182, 182, 209, 211, 215, 216, 221, 230, 230, 239, 239, 247, 257, 266, 270, 286, 298, 307, 312, 318, 319, 331, 344, 361, 364, 365, 375, 384, 384, 397, 402, 418, 420, 428, 441, 470, 471, 482, 508, 532, 532, 544, 550, 563, 571, 571, 601], "ζ = 1/2": [99, 99, 104, 104, 113, 113, 150, 150, 152, 152, 172, 172, 196, 196, 223, 223, 223, 223, 226, 226, 244, 244, 268, 268, 281, 281, 285, 285, 298, 298, 313, 313, 332, 332, 337, 337, 361, 361, 364, 364, 387, 387, 415, 415, 426, 426, 439, 439, 481, 481, 506, 506, 507, 507, 517, 517, 544, 544, 561, 561]}, "(0, 0, ζ)": {"ζ = 0": [0, 0, 0, 72, 78, 78, 87, 96, 102, 109, 122, 127, 132, 159, 165, 165, 166, 171, 207, 218, 231, 242, 247, 259, 265, 279, 284, 290, 298, 305, 305, 307, 310, 315, 320, 327, 327, 349, 357, 366, 368, 368, 413, 416, 422, 424, 428, 429, 437, 458, 464, 495, 541, 565, 568, 573, 585, 588, 598, 601], "ζ = 1/4*": [20, 24, 36, 59, 71, 84, 87, 98, 101, 107, 119, 130, 137, 156, 160, 164, 165, 165, 219, 221, 230, 239, 248, 252, 272, 281, 282, 288, 293, 299, 305, 305, 316, 317, 325, 327, 327, 343, 360, 367, 368, 369, 413, 414, 422, 423, 428, 429, 444, 458, 464, 485, 548, 565, 566, 573, 585, 586, 599, 601], "ζ = 1/2": [40, 40, 45, 45, 77, 77, 86, 86, 111, 111, 120, 120, 146, 146, 162, 162, 162, 162, 227, 227, 233, 233, 249, 249, 278, 278, 286, 286, 290, 290, 305, 305, 318, 318, 326, 326, 334, 334, 364, 364, 370, 370, 412, 412, 423, 423, 429, 429, 455, 455, 470, 470, 559, 559, 570, 570, 585, 585, 600, 600]}}, "density_of_states": {"bin_width_cm-1": 40, "percent_of_modes": [0, 2, 9, 9, 9, 9, 8, 9, 9, 7, 9, 4, 5, 7, 4, 1]}, "mean_frequency_cm-1": 310, "mean_frequency_by_element_cm-1": {"Y": 194, "O": 388}, "debye_temperature_of_the_mean_frequency_K": 595, "widest_gap_cm-1": 0, "zero_point_energy_meV_per_atom": 57.7, "vibrational_free_energy_meV_per_atom": {"50 K": 58, "100 K": 56, "200 K": 47, "298 K": 29, "600 K": -62, "1000 K": -241}, "vibrational_entropy_J_per_K_mol_atoms": {"50 K": 1.1, "100 K": 4.7, "200 K": 13.4, "298 K": 20.8, "600 K": 36.4, "1000 K": 48.7}, "isochoric_heat_capacity_J_per_K_mol_atoms": {"50 K": 2.7, "100 K": 8.4, "200 K": 16.6, "298 K": 20.3, "600 K": 23.6, "1000 K": 24.4}, "isochoric_specific_heat_at_298_K_J_per_g_K": 0.45, "mean_on_site_force_constant_N_per_m": {"Y": 239, "O": 157}, "rms_displacement_along_one_axis_at_298_K_Å": {"Y": 0.066, "O": 0.081}, "rms_displacement_along_one_axis_at_0_K_Å": {"Y": 0.035, "O": 0.057}, "rms_displacement_by_axis_at_298_K_Å": {"Y": {"a": 0.066, "b": 0.06, "c": 0.07}, "O": {"a": 0.078, "b": 0.076, "c": 0.088}}}, "measured": ["Measured on Y2O3 (bixbyite, Ia-3): Debye temperature 460 K.", "Measured on Y2O3 (cubic, Ia-3): Debye temperature 465 K (single crystal).", "Measured on Y2O3 (Ia-3): Debye temperature 451 K.", "Measured on Y2O3 (Ia-3): heat capacity 102 J/(mol K) (298.15 K, evaluated compilation).", "Measured on Y2O3 (Ia-3): heat capacity 99.27 J/(mol K).", "Measured on Y2O3 (Ia-3): highest zone-centre phonon 592 cm⁻¹ (powder, Raman).", "Measured on Y2O3 (Ia-3): standard entropy 99.08 J/(mol K) (298 K).", "Measured on Y2O3 (cubic, Ia-3): standard entropy 19.8 J/(K·mol of atoms) (298 K).", "Measured on Y2O3 (cubic, Ia-3): standard entropy 99 J/(mol K), or 19.8 J/(K·mol of atoms) (298 K)."], "ground_state": {"method": "r²SCAN", "program": "dft", "energy_above_hull_meV_per_atom": 101, "magnetic_order": "none"}, "notes_on_the_results": {"notes": ["The zone's boundary is listed only where a wave doubles the cell. The softest mode there has 80% of its kinetic energy on Y and 20% on O, and moves the atoms mostly along b.", "The spectrum has no gap wider than 6 cm⁻¹.", "The remaining notes are on the crystal's structure and ground state.", "The crystal lies 101 meV per atom above another structure of this formula, a measured one (COD 1513300) in space group Ia-3."]}, "run_times": {"this_property": ["r²SCAN single point (20 atoms, 64 k-points): 24 s on 4 vCPUs (AMD EPYC).", "r²SCAN single point, 82 runs: from 8 s (20 atoms, 64 k-points) to 41 s (40 atoms, 32 k-points) on 16 vCPUs, summing to 25 min.", "r²SCAN single point, 32 runs (80 atoms, 16 k-points): 23 to 70 s each on 16 vCPUs, summing to 18 min.", "r²SCAN DFPT permittivity and Born charges with their ground state (20 atoms, 36 k-points, further k-points of its own for the field's response): 17 s on 16 vCPUs (AMD EPYC).", "phonopy, phonon spectrum and thermal properties from given force constants (20 atoms): 8 s on 4 vCPUs (Intel Xeon).", "phonopy, phonon density of states from given force constants (20 atoms): 2 s on 4 vCPUs (Intel Xeon).", "phonopy, phonon dispersion from given force constants (20 atoms): 2 s on 4 vCPUs (Intel Xeon).", "Together these used 11 vCPU-hours."]}}